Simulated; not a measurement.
{"formula": "Fe4TeSe3", "space_group": "Amm2", "property": "electric field gradients and quadrupole couplings", "method": {"name": "r²SCAN+rVV10", "program": "dft", "known_error": "In our tests on 74 crystals, none a known magnet or with a U, 83 quadrupole couplings lay typically 10% from the measured ones, but small ones can be far off, and in four salts with nearly degenerate d orbitals Fe's Mössbauer splittings were mostly 1.6 to 3 times too large."}, "notes": ["The gradients are for atoms at rest. Vzz is the tensor's principal value of largest size. A site's number counts its element's sites in the structure's order.", "Spin–orbit coupling is left out, which can move the gradients at and beside Te. In our tests it moved some heavy elements' by next to nothing, and Bi's in Bi₂Se₃ by over half.", "The gradients are those of the magnetic state, whose order, uneven filling of the orbitals or slight distortion can give a site a gradient or an asymmetry that the structure's symmetry forbids. Where it makes a site's atoms differ, the largest is given.", "The remaining notes are on the crystal's structure and ground state.", "In square sheets of Fe in tetrahedra, r²SCAN gives moments that are too large, and often a gap. Real crystals with such sheets are mostly metals, with smaller moments or, as in FeSe and LiFeAs, no magnetic order.", "r²SCAN+rVV10 can choose the wrong magnetic order, or give one to a crystal that really has none."], "caution": "Some of these results are doubtful; see the notes after them.", "structure": {"cell": {"a": 3.939, "b": 7.865, "c": 11.464}, "sites": [["Fe", "2a", 0, 0, -0.0022], ["Fe", "2a", 0, 0, 0.5], ["Fe", "4e", 0.5, 0.2519, 0.4993], ["Te", "2b", 0.5, 0, 0.3523], ["Se", "2b", 0.5, 0, 0.8735], ["Se", "4d", 0, 0.2496, 0.6232]], "relaxed_in": "r²SCAN+rVV10", "starting_structure": "a calculated one from the Materials Project"}, "values": {"sites": {"Fe1": {"Vzz_1e21_V_per_m2": -3.95, "asymmetry": 0.51, "Vzz_axis": "towards a neighbouring Fe"}, "Fe2": {"Vzz_1e21_V_per_m2": -3.74, "asymmetry": 0.07, "Vzz_axis": "at 56° to its shortest bond (to Se)"}, "Fe3": {"Vzz_1e21_V_per_m2": -3.89, "asymmetry": 0.29, "Vzz_axis": "towards a neighbouring Fe"}, "Te": {"Vzz_1e21_V_per_m2": 2.66, "asymmetry": 0.49}, "Se1": {"Vzz_1e21_V_per_m2": -1.97, "asymmetry": 0.88}, "Se2": {"Vzz_1e21_V_per_m2": -1.84, "asymmetry": 0.58}}}, "ground_state": {"method": "r²SCAN+rVV10", "program": "dft", "energy_above_hull_meV_per_atom": 3, "magnetic_order": "antiferromagnetic"}, "notes_on_the_results": {"notes": ["By Löwdin's projections, Fe1's d orbitals hold 6.61 electrons, and dxy + dx²−y² − (dxz + dyz)/2 − dz² is −0.09, with z along the axis of Vzz; Fe2's d orbitals hold 6.63 electrons, and dxy + dx²−y² − (dxz + dyz)/2 − dz² is −0.09, with z along the axis of Vzz; Fe3's d orbitals hold 6.62 electrons, and dxy + dx²−y² − (dxz + dyz)/2 − dz² is −0.09, with z along the axis of Vzz. These counts move charge from anions to cations, so they compare only between sites with like neighbours, and to about 0.03 electron. A positive imbalance makes Vzz more positive, but uneven p orbitals, which aren't counted, often outweigh it.", "Where the asymmetry is near 1, Vzz's sign and axis say little.", "The remaining notes are on the crystal's structure and ground state.", "In its magnetic order, a distortion strains the crystal by up to 2.8% and shifts atoms by up to 0.02 Å, which is averaged out in the structure that is given."]}, "run_times": {"this_property": ["r²SCAN+rVV10 single point with electric field gradients (16 atoms, 128 k-points, spin-polarised): 64 s on 16 vCPUs (AMD EPYC).", "r²SCAN+rVV10 single point (16 atoms, 128 k-points, spin-polarised): 82 s on 16 vCPUs (AMD EPYC).", "Together these used 39 vCPU-minutes."]}}